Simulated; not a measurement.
{"formula": "C12H12B2N4", "space_group": "P2_1/c", "property": "band gap", "method": {"name": "HSE06, without phonons or spin–orbit coupling, but for the values that name the coupling", "program": "dft", "known_error": ""}, "notes": ["HSE06's band edges were sought on its k-mesh, at points where the ground state's bands lie at or near their edges, and where its own levels pointed to a narrower gap. So a place that symmetry doesn't fix is usually taken from those bands, and is only rough.", "Coordinates of k are in the reciprocal axes of the conventional cell."], "values": {"band_gap_eV": 4.0, "gap_type": "indirect", "valence_top_at": "zone-boundary point k = (0.5, 0, 0)", "conduction_bottom_at": "Γ", "least_direct_gap_eV": 4.13, "least_direct_gap_at": "near k = (0.11, 0, 0.44)", "band_gap_with_spin_orbit_eV": 4.0}, "structure": {"cell": {"a": 5.653, "b": 7.31, "c": 13.194, "beta": 90.01}, "sites": [["C", "4e", 0.0165, 0.1567, 0.2466], ["C", "4e", 0.038, 0.1282, 0.1424], ["C", "4e", 0.197, 0.0943, 0.3089], ["C", "4e", 0.2362, 0.0402, 0.1018], ["C", "4e", 0.3985, 0.0071, 0.2678], ["C", "4e", 0.4193, 0.5206, 0.664], ["H", "4e", 0.103, 0.676, 0.4068], ["H", "4e", 0.1373, 0.7243, 0.2219], ["H", "4e", 0.0984, 0.1574, 0.4574], ["H", "4e", 0.2495, 0.0205, 0.0205], ["H", "4e", 0.3036, 0.111, 0.6663], ["H", "4e", 0.4277, 0.0901, 0.867], ["B", "4e", 0.4437, 0.014, 0.4419], ["N", "4e", 0.2223, 0.0986, 0.4132], ["N", "4e", 0.4546, 0.041, 0.6532]], "relaxed_in": "r²SCAN+rVV10", "starting_structure": "a measured one from the Crystallography Open Database"}, "ground_state": {"method": "r²SCAN+rVV10", "program": "dft", "energy_above_hull_meV_per_atom": 190, "band_gap_eV": 3.31, "magnetic_order": "none"}, "notes_on_the_results": {"notes": ["Spin–orbit coupling doesn't change the gap in r²SCAN on this structure, and so is taken not to change HSE06's."]}, "run_times": {"this_property": ["HSE06 single point with band energies (60 atoms, 18 k-points, bands at 8 k-points): 65 s on 16 vCPUs (Intel Xeon).", "r²SCAN single point, 2 runs (60 atoms): 10 s (16 k-points) and 11 s (72 k-points) on 16 vCPUs.", "r²SCAN single point with band energies, 2 runs (60 atoms, 16 k-points): 13 s (bands at 35 k-points) and 25 s (bands at 56 k-points) on 16 vCPUs (Intel Xeon).", "r²SCAN+SOC single point with band energies (60 atoms, 16 k-points, with a search for the band edges over many further k-points): 26 s on 16 vCPUs (Intel Xeon).", "Together these used 40 vCPU-minutes.", "Of these, the runs added for a study of the band edges with spin–orbit coupling (methods run: r²SCAN, r²SCAN+SOC) used 23 vCPU-minutes.", "A calculation may also rest on runs that weren't added for it."]}}